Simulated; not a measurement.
{"material": "amorphous Ti₆₉Nb₁₉Hf₁₂ oxide", "nominal_atomic_percent": {"Hf": 3.88, "Nb": 6.14, "O": 67.69, "Ti": 22.29}, "how_its_cells_were_made": "The learned potential PET-MAD-S 1.6 cooled 6 melts of about 98 atoms (starting temperature 2900 to 3200 K) at 64 to 70 K/ps, with its pressure corrected to DFT's, to 45% of their starting temperature, and then to 300 K in a few ps. VASP, in r²SCAN+rVV10 without spin, then relaxed each glass's atoms and volume at 0 K. Springs kept the hot anions from pairing. So fast a quench leaves more disorder than a real glass has, and the composition may really crystallise or unmix.", "cell": "Number 4 of 6. One cell's values scatter about the glass's.", "atoms_in_the_cell": {"Hf": 4, "Nb": 6, "O": 67, "Ti": 22}, "structure": {"method": "A learned potential's quench, last relaxed in r²SCAN+rVV10 by our DFT code.", "cubic_cell_side_angstrom": 10.628, "positions_angstrom": {"Hf": [[5.3, 7.99, 1.33], [9.08, 7.21, 0.82], [5.92, 7.48, 6.69], [2.38, 8.25, 2.8]], "Nb": [[2.43, 3.68, 7.87], [9.49, 1.87, 4.41], [3.1, 5.8, 4.81], [3.4, 8.88, 9.54], [0.13, 9.9, 1.98], [7.67, 0.31, 1.98]], "O": [[8.12, 5.31, 1.0], [5.26, 5.92, 0.74], [4.91, 5.83, 5.19], [7.71, 2.09, 3.44], [8.38, 1.57, 0.79], [7.67, 9.9, 3.62], [5.83, 2.91, 10.42], [0.68, 9.21, 3.85], [1.43, 9.67, 6.58], [9.19, 9.6, 6.98], [4.99, 5.98, 7.65], [9.13, 7.97, 5.04], [4.37, 9.28, 2.67], [2.08, 1.22, 4.64], [2.71, 2.31, 9.32], [10.33, 8.24, 9.43], [1.2, 2.61, 7.02], [0.17, 4.54, 1.95], [5.69, 3.06, 5.14], [3.2, 8.19, 0.67], [8.99, 9.3, 1.42], [10.42, 0.56, 5.4], [7.63, 6.42, 6.89], [1.4, 6.43, 3.68], [4.78, 10.5, 9.19], [8.52, 2.2, 6.0], [6.35, 7.91, 4.82], [8.7, 3.14, 9.03], [6.94, 5.27, 9.37], [8.3, 10.59, 9.43], [5.85, 0.95, 2.3], [0.41, 2.8, 10.37], [6.83, 3.87, 7.1], [2.69, 4.71, 0.74], [2.2, 7.63, 8.63], [3.27, 4.06, 6.06], [10.56, 0.86, 8.57], [1.58, 4.95, 8.92], [3.85, 6.67, 2.74], [0.2, 0.41, 0.44], [4.05, 8.71, 7.28], [3.82, 1.15, 0.53], [1.82, 2.18, 1.82], [9.68, 0.64, 2.9], [9.76, 5.64, 7.94], [5.24, 8.17, 9.91], [2.24, 6.15, 6.47], [6.0, 0.45, 5.73], [3.98, 1.92, 3.34], [6.49, 9.78, 0.81], [2.22, 10.27, 9.74], [3.02, 7.91, 4.89], [0.29, 7.58, 6.75], [3.43, 0.79, 6.96], [7.82, 7.88, 9.97], [5.59, 3.96, 2.26], [10.54, 6.02, 10.46], [6.0, 1.48, 7.97], [9.63, 5.23, 5.08], [2.15, 10.27, 2.07], [0.24, 3.1, 4.1], [9.34, 6.82, 2.83], [6.5, 9.13, 7.68], [4.37, 3.47, 8.17], [3.0, 4.33, 3.47], [7.07, 7.52, 2.1], [0.65, 8.12, 1.52]], "Ti": [[2.09, 2.64, 3.48], [1.87, 1.28, 0.07], [6.61, 4.64, 0.44], [4.01, 5.06, 1.88], [1.74, 0.93, 6.34], [5.81, 2.54, 3.37], [4.74, 1.95, 9.46], [8.07, 4.67, 8.21], [0.47, 6.73, 8.77], [5.07, 10.54, 7.24], [9.76, 9.87, 8.62], [6.74, 2.01, 6.33], [3.94, 0.44, 2.21], [5.09, 4.49, 6.7], [6.83, 9.28, 9.58], [9.48, 1.76, 9.88], [2.37, 8.01, 6.64], [10.41, 9.27, 5.6], [0.91, 4.48, 0.32], [7.72, 8.12, 3.73], [10.45, 5.56, 3.43], [9.37, 6.53, 6.26]]}}, "density": {"method": "The volume that VASP's r²SCAN+rVV10 gave after the learned potential's quench.", "known_error": "It was 4% from the measured density (root mean square) in 45 oxide glasses and dense films.", "g_per_cm3": 4.7}, "thermal_conductivity": {"method": "Calculated by the harmonic theory of Allen and Feldman, in r²SCAN+rVV10 without spin, by our plane-wave PAW DFT code. That relaxed the cell's atoms again at its volume, to 0.003 eV/Å, and found its force constants by perturbation theory, at 500 eV and Γ. They were interpolated to 4×4×4 wavevectors, with the long-ranged forces of the Born charges. A mode's diffusivity sums its couplings to the others by the heat flux, and we gave that sum's delta function a Gaussian's standard deviation of 1.2 meV, which is four spacings of the lower half of the modes. The modes have Bose–Einstein statistics, and the structure is frozen at every temperature. Anharmonicity, the long free paths of sound waves, any electrons' heat and a film's interfaces are left out.", "known_error": "It usually reads low, and it failed its check on films. For about 55 bulk oxide glasses at room temperature, it gave a median 0.8 of the measured value, and 0.65 to 1.1 for eight in ten. About a quarter of those were measured as diffusivities, which we multiplied by our own heat capacities. For 19 oxide and nitride films the median was 0.8 too, but that range was 0.5 to 1.6, and it predicted the changes between one laboratory's films no better than assuming none. In–Zn and In–Ga–Zn oxides read 0.45 to 0.75, and no oxide of Hf or Zr could be checked. Other temperatures are nearly unchecked, and the cold values can be much lower still, as Si₃N₄'s was at 100 K.", "at_300_k_w_per_m_k": 0.962, "along_x_y_and_z_at_300_k_w_per_m_k": [0.973, 0.926, 0.987], "by_temperature_w_per_m_k": {"100 K": 0.448, "150 K": 0.644, "200 K": 0.786, "250 K": 0.888, "300 K": 0.962, "400 K": 1.06, "500 K": 1.11, "600 K": 1.14}}, "dielectric_response": {"method": "Perturbation theory in r²SCAN+rVV10 by our DFT code, on a shifted 2×2×2 mesh, with the ions' part from the harmonic modes at Γ. One soft mode can dominate that part in a cell.", "known_error": "These weren't themselves checked against measurements. In 356 oxide cells both constants were a median 2% above those of a method in VASP, whose static constant erred by about 25% against measured oxides. That one was 1.6 to 1.8 times too high for five of nine films with much La or Zr, and only 0.4 to 0.6 of the four highest measured constants, those of Nb₂O₅, SrTa₂O₆, LaLuO₃ and a bismuth borate.", "electronic_dielectric_constant": 5.13, "static_dielectric_constant": 23.4, "mean_born_charges_e": {"Hf": 5.48, "Nb": 6.09, "O": -2.56, "Ti": 5.15}}, "run_times": ["r²SCAN+rVV10 relaxation, perturbation theory with a field and Allen–Feldman sums in our DFT code (99 atoms): 582 s on 16 vCPUs (AMD EPYC)."]}